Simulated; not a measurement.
{"formula": "K2TlGaF6", "space_group": "R-3", "property": "refractive index and optical absorption", "method": {"name": "r²SCAN by independent particles, moved to HSE06's gap, without excitons, local fields, phonons or spin–orbit coupling", "program": "dft", "known_error": "In our tests on 54 crystals with direct gaps over 1.2 eV, it missed the refractive index measured below the gap by 3% on average, while Abbe numbers were about a quarter too high, and absorption near the edge was often only half the measured."}, "notes": ["If p, d or f levels of Tl form a band edge, spin–orbit coupling mixes them, which can shrink the spread between polarisations.", "The onsets share the error of HSE06's gap. In our tests on ten halides of Tl or Pb, HSE06 without spin–orbit coupling missed the measured gap by 0.3 eV on average, either way.", "In our tests on five halides of Tl or Pb, HSE06's gap with the coupling was 0.4 to 1.0 eV narrower than the measured one.", "Coordinates of k are in the reciprocal axes of the conventional cell.", "The remaining notes are on the crystal's structure and ground state.", "Without spin–orbit coupling, the gap in r²SCAN of a halide of Tl or Pb is typically about 10% too narrow.", "With spin–orbit coupling a gap in r²SCAN is usually too narrow, so it needn't be nearer the real one than the gap without."], "caution": "Some of these results are doubtful; see the notes after them.", "structure": {"cell": {"a": 6.395, "c": 14.546}, "sites": [["K", "6c", 0, 0, 0.2634], ["Tl", "3a", 0, 0, 0], ["Ga", "3b", 0, 0, 0.5], ["F", "18f", 0.0323, 0.2569, 0.5759]], "relaxed_in": "r²SCAN", "starting_structure": "a calculated one from the Alexandria database"}, "values": {"refractive_index_at_long_wavelengths": 1.55, "electronic_permittivity": 2.39, "refractive_index_at_589_nm": 1.57, "refractive_index_at_589_nm_by_polarisation": {"across c": 1.57, "along c": 1.56}, "birefringence_at_long_wavelengths": 0.002, "birefringence_at_589_nm": 0.001, "abbe_number": 43, "onset_of_direct_absorption_at_1_per_μm_eV": 6.18, "onset_above_band_gap_eV": 0.28, "onset_of_direct_absorption_at_10_per_μm_eV": 6.27, "direct_absorption_at_589_nm_per_μm": 0, "efficiency_of_an_ideal_solar_cell_0.5_μm_thick_by_direct_absorption_percent": 0.0}, "ground_state": {"method": "r²SCAN", "program": "dft", "energy_above_hull_meV_per_atom": 25, "magnetic_order": "none"}, "notes_on_the_results": {"notes": ["Every transition is moved up by 0.77 eV, which makes the least direct gap 6.18 eV, as in HSE06. The band gap in HSE06 is 5.89 eV, and without phonons nothing is absorbed between the two.", "The transition across r²SCAN's least direct gap, at the zone-boundary point k = (0, 0, 1.5), is allowed: its Kane energy 2|p|²/m is 2.15 eV, as a mean over polarisations (0.00 across c and 6.4 along c).", "Some polarisation reaches 1 per μm at 6.18 eV, and at 6.37 eV all of them do, a spread of 0.20 eV. By axis, it is first reached at 6.37 eV across c and 6.18 eV along c.", "Up to 13 eV, the mean ε₂, smoothed by 0.1 eV, has peaks of 3.0 at 6.6 eV, 2.3 at 7.6 eV, 1.7 at 9.1 eV and 1.1 at 11.5 eV.", "Spin–orbit coupling, which is left out, narrows the least direct gap by 0.22 eV, and may move the onsets by as much."]}, "run_times": {"this_property": ["HSE06 single point with band energies, 2 runs (10 atoms, 3×3×3 k-mesh): 12 s (bands at 1 k-point) and 14 s (bands at 4 k-points) on 16 vCPUs (Intel Xeon).", "r²SCAN single point with independent-particle optics (10 atoms, 98 k-points, 78 bands, k·p interpolation between the k-points): 32 s on 4 vCPUs (Intel Xeon).", "r²SCAN single point with independent-particle optics (10 atoms, 98 k-points, 1 k-point for the optics, 22 empty bands): 13 s on 4 vCPUs (Intel Xeon).", "Together these used 9.9 vCPU-minutes."]}}